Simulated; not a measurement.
{"formula": "LaMg8Pd4", "space_group": "I4/mmm", "property": "electric field gradients and quadrupole couplings", "method": {"name": "r²SCAN", "program": "our DFT code", "known_error": "In our tests on 74 crystals, 83 quadrupole couplings of various elements lay typically 10% from the measured ones, and within 25% four times in five, though small ones can be far off."}, "notes": ["The gradients are for atoms at rest. Vzz is the tensor's principal value of largest size. A coupling is the size of eQVzz/h, for the isotope's tabulated quadrupole moment Q (Stone, IAEA, INDC(NDS)-0833, 2021). A site's number counts its element's sites in the structure's order.", "The gradient at Pd is what is left of large parts that cancel. In our repeats of gradients over 0.3 × 10²¹ V/m² that passed our other checks, our DFT code's and VASP's sizes differed by over a quarter at 3 of 36 sites of Pd and 12 of 55 of Pt."], "caution": "Some of these results are doubtful; see the notes after them.", "structure": {"cell": {"a": 9.472, "c": 5.635}, "sites": [["La", "2a", 0, 0, 0], ["Mg", "8i", 0.3393, 0, 0], ["Mg", "8j", 0.2787, 0.5, 0], ["Pd", "8f", 0.25, 0.25, 0.25]], "relaxed_in": "r²SCAN", "starting_structure": "a calculated one from the Alexandria database"}, "values": {"sites": {"La": {"Vzz_1e21_V_per_m2": 5.92, "asymmetry": 0.0, "Vzz_axis": "along c", "isotope": "139La", "quadrupole_coupling_size_MHz": 29.5, "highest_NQR_line_MHz": 6.32}, "Mg1": {"Vzz_1e21_V_per_m2": -1.29, "asymmetry": 0.77, "isotope": "25Mg", "quadrupole_coupling_size_MHz": 6.19, "highest_NQR_line_MHz": 1.7}, "Mg2": {"Vzz_1e21_V_per_m2": -1.46, "asymmetry": 0.76, "isotope": "25Mg", "quadrupole_coupling_size_MHz": 7.04, "highest_NQR_line_MHz": 1.94}, "Pd": {"Vzz_1e21_V_per_m2": -8.82, "asymmetry": 0.38, "isotope": "105Pd", "quadrupole_coupling_size_MHz": 141, "highest_NQR_line_MHz": 41.1}}}, "ground_state": {"method": "r²SCAN", "program": "our DFT code", "energy_above_hull_meV_per_atom": 51, "magnetic_order": "none"}, "notes_on_the_results": {"notes": ["At Mg1, Mg2 and Pd, a coarser mesh of k-points may change the gradient by up to a quarter, or by 0.04 × 10²¹ V/m² where it is small."]}, "run_times": {"this_property": ["Our DFT code, r²SCAN single point with electric field gradients (13 atoms, 768 k-points): 14 s on 16 vCPUs (AMD EPYC).", "Our DFT code, r²SCAN single point with electric field gradients (13 atoms, 360 k-points): 17 s on 4 vCPUs (AMD EPYC).", "Together these used 4.9 vCPU-minutes."]}}